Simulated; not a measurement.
{"formula": "C8H8Br2", "space_group": "P2_1/c", "property": "orbital make-up of the electronic states", "method": {"name": "r²SCAN+rVV10, with Löwdin's projections of the states", "program": "our DFT code", "known_error": "In our tests on 61 crystals, our DFT code and VASP agreed within 0.05 eV on a centre and 1 point on a share nine times in ten, but another choice of orbitals often changes a share by 10 to 60% of itself, and typically moves a centre by 0.1 eV, or by 0.3 for an early metal's d and 0.7 for a metal's p."}, "notes": ["Our DFT code projects the states on free atoms' orbitals, made orthogonal by Löwdin's method, and our own script averages over energy, so counts and shares are approximate.", "A shell's centre is the mean energy of the middle 80% of its filled states, over all its element's atoms, and its marks are the means around their 10% and 90% points. Its count includes its share of the bonds, so a formally empty shell has one too.", "Energies are from the valence-band top, and states are counted down to −12 eV, or −17 for C 2p and Br 4p. A shell may have gaps between its marks, so its centre is a mean and needn't be a level. Weight in a distant band can pull a mark far out, and the centre too.", "The shares of the highest filled and the lowest empty state are means over any states that are degenerate with them. Those within 0.3 eV can differ, since a flatter band nearby can outweigh that state.", "The rest of the states lies in shells that aren't named, such as most elements' outer s, or in no orbital, as between the atoms.", "These states are calculated without spin–orbit coupling, which would split Br 4p.", "The remaining notes are on the crystal's structure and ground state.", "In a crystal of molecules, the gap in r²SCAN+rVV10 was typically 35 to 45% narrower than by G₀W₀ in our tests."], "structure": {"cell": {"a": 6.159, "b": 10.403, "c": 8.18, "beta": 130.09}, "sites": [["C", "4e", 0.0689, 0.0953, 0.1409], ["C", "4e", 0.2132, 0.5616, 0.518], ["C", "4e", 0.2907, 0.0355, 0.1647], ["C", "4e", 0.4049, 0.5724, 0.1666], ["H", "4e", 0.2671, 0.5085, 0.1693], ["H", "4e", 0.3778, 0.6117, 0.5307], ["H", "4e", 0.3414, 0.5692, 0.0074], ["H", "4e", 0.3678, 0.671, 0.1901], ["Br", "4e", 0.1494, 0.2303, 0.33]], "relaxed_in": "r²SCAN+rVV10", "starting_structure": "a measured one from the Crystallography Open Database"}, "values": {"filled_shells": {"C 2p": {"electrons_per_atom": 3.1, "centre_eV": null, "lower_mark_eV": null, "upper_mark_eV": -1.2}, "H 1s": {"electrons_per_atom": 0.7, "centre_eV": -5.07, "lower_mark_eV": -10.1, "upper_mark_eV": -2.8}, "Br 4p": {"electrons_per_atom": 5.1, "centre_eV": -2.25, "lower_mark_eV": -5.5, "upper_mark_eV": -0.9}}, "shares_within_0.3_eV_of_the_valence_band_top_percent": {"C 2p": 58, "Br 4p": 38, "H 1s": 3, "the rest": 1}, "shares_within_0.3_eV_of_the_conduction_band_bottom_percent": {"C 2p": 85, "Br 4p": 4, "H 1s": 2, "the rest": 10}, "shares_of_the_highest_filled_state_percent": {"C 2p": 63, "Br 4p": 32, "H 1s": 4, "the rest": 1}, "shares_of_the_lowest_empty_state_percent": {"C 2p": 84, "Br 4p": 3, "H 1s": 2, "the rest": 11}}, "ground_state": {"method": "r²SCAN+rVV10", "program": "our DFT code", "energy_above_hull_meV_per_atom": 111, "magnetic_order": "none"}, "notes_on_the_results": {"notes": ["Part of C 2p lies far down, among the s bands, which pull its lower mark down to −11.6 eV, and can pull its centre too, which comes out at −5.11 eV, so neither is given as a value."]}, "run_times": {"this_property": ["Our DFT code, r²SCAN+rVV10 single point with density of states (36 atoms, 48 k-points, 486-point k-mesh for the density of states): 48 s on 16 vCPUs (AMD EPYC)."]}}